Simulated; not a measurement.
{"formula": "ZrSiS", "space_group": "P4/nmm", "property": "the optical frequencies, with the atoms that move in each", "method": {"name": "lattice dynamics at Γ, starting from the crystal as relaxed in B3LYP", "program": "our DFT code", "run_in": "B3LYP", "as_run": ["Our DFT code calculated the vibrations at Γ by perturbation theory in B3LYP, for the relaxed crystal. The force constants come from a coarser k-mesh than usual, on which soft polar vibrations come out too soft."], "in_general": "The harmonic frequencies at the zone centre of the primitive cell are calculated in the ground state's own method and magnetic order, for a metal or an insulator. They leave out the longitudinal shift, anharmonicity and the rest of the zone, so they can't show that a crystal is stable. Against 15 or more crystals' measurements, r²SCAN's and HSE06's highest frequency was typically 2 or 3% off, more if soft. Our DFT code gives the force constants, or VASP the forces on displaced atoms, from which our own scripts take them. The scripts impose the crystal's symmetry and the acoustic sum rule, and find the modes."}, "values": {"lowest_optical_vibration_at_Γ_in_cm⁻¹": 109, "highest_vibration_at_Γ_without_the_longitudinal_shift_in_cm⁻¹": 336}, "structure": {"origin_choice": 2, "cell": {"a": 3.593, "c": 8.169}, "sites": [["Zr", "2c", 0.25, 0.25, 0.2679], ["Si", "2a", 0.75, 0.25, 0], ["S", "2c", 0.25, 0.25, 0.6235]], "relaxed_in": "B3LYP", "starting_structure": "a measured one from the Crystallography Open Database"}, "notes_on_the_results": {"notes": ["Our DFT code calculated the vibrations at Γ by perturbation theory in B3LYP, for the relaxed crystal. The force constants come from a coarser k-mesh than usual, on which soft polar vibrations come out too soft.", "Optical vibrations at Γ in cm⁻¹, each with the element that has the largest share of its kinetic energy: 109 (×2, 82% Zr), 190 (×2, 75% Si), 193 (79% Zr), 250 (×2, 81% Si), 261 (78% S), 264 (×2, 59% S), 299 (79% S), 310 (×2, 74% S), 312 (100% Si), 336 (79% Si).", "Each element's frequency in cm⁻¹, if one of its atoms moved in every primitive cell, all in step, with the other atoms held, as a root mean square over sites and directions: Zr 177, Si 250 and S 256. That leaves out the forces between an atom and its own copies, the nearest 3.6 Å away, so an atom that moved alone could be far faster. The root mean square of all the frequencies at Γ, with the three acoustic ones as zero, is 231 cm⁻¹."]}, "run_times": {"this_calculation": ["Our DFT code, B3LYP DFPT Γ-point phonons with their ground state (6 atoms, 288 k-points): 5.0 min on 32 vCPUs (AMD EPYC)."]}}